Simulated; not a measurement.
{"material": "amorphous Zr₉₀Ta₁₀ oxide", "nominal_atomic_percent": {"O": 67.21, "Ta": 3.28, "Zr": 29.51}, "how_its_cells_were_made": "The learned potential PET-MAD-S 1.6 cooled 6 melts of about 100 atoms (starting temperature 3600 to 4100 K) at 79 to 750 K/ps, with its pressure corrected to DFT's, to 45% of their starting temperature, and then to 300 K in a few ps. VASP, in r²SCAN+rVV10 without spin, then relaxed each glass's atoms and volume at 0 K. Springs kept the hot anions from pairing. So fast a quench leaves more disorder than a real glass has, and the composition may really crystallise or unmix.", "cell": "Number 6 of 6. One cell's values scatter about the glass's.", "atoms_in_the_cell": {"O": 68, "Ta": 4, "Zr": 29}, "structure": {"method": "A learned potential's quench, last relaxed in r²SCAN+rVV10 by our DFT code.", "cubic_cell_side_angstrom": 10.883, "positions_angstrom": {"O": [[7.76, 3.78, 6.68], [0.78, 8.05, 3.05], [7.91, 5.16, 0.35], [1.15, 2.98, 2.9], [6.64, 10.12, 8.82], [0.99, 5.19, 4.87], [8.95, 10.11, 2.8], [9.33, 3.54, 1.89], [0.2, 10.18, 4.09], [8.48, 4.06, 4.24], [7.24, 1.63, 3.18], [8.08, 1.41, 5.73], [9.96, 1.61, 3.77], [7.48, 8.31, 10.48], [2.81, 2.93, 4.88], [10.75, 5.78, 0.03], [5.05, 1.95, 4.16], [10.19, 6.43, 6.64], [10.68, 1.74, 8.43], [5.64, 2.1, 6.63], [5.95, 8.24, 6.81], [3.96, 9.61, 9.96], [4.16, 10.46, 4.4], [4.92, 7.11, 9.2], [2.69, 4.3, 10.36], [7.62, 1.67, 8.29], [2.08, 7.21, 9.5], [7.5, 6.37, 5.9], [4.23, 4.45, 7.56], [6.23, 4.25, 2.96], [1.3, 9.14, 0.72], [5.56, 2.1, 9.82], [10.57, 0.46, 1.24], [6.15, 9.03, 2.93], [6.62, 5.37, 8.09], [9.95, 5.81, 3.14], [5.24, 7.1, 4.61], [6.96, 10.24, 4.98], [1.16, 0.01, 9.67], [2.41, 2.01, 7.27], [1.67, 5.37, 7.72], [9.12, 10.61, 9.79], [10.48, 0.48, 6.36], [5.31, 4.48, 5.26], [10.8, 3.14, 5.86], [4.66, 10.69, 7.08], [2.06, 0.25, 5.46], [9.76, 8.39, 1.08], [3.5, 7.1, 7.16], [10.62, 8.28, 8.77], [1.42, 8.01, 5.51], [7.24, 10.83, 1.12], [2.24, 9.38, 7.65], [1.88, 10.79, 2.57], [8.35, 6.86, 8.7], [8.63, 2.0, 10.83], [5.88, 6.94, 1.03], [5.21, 4.56, 10.0], [3.56, 5.65, 2.87], [0.25, 2.76, 10.77], [8.46, 9.83, 6.98], [9.15, 8.4, 4.86], [9.34, 4.19, 8.55], [4.52, 0.21, 1.51], [3.37, 8.57, 2.61], [3.0, 1.51, 10.55], [4.19, 3.03, 1.73], [7.65, 7.11, 2.98]], "Ta": [[10.59, 1.06, 10.23], [10.87, 9.58, 2.18], [8.58, 5.61, 7.3], [4.0, 3.04, 10.81]], "Zr": [[4.75, 7.22, 2.65], [7.02, 8.18, 4.86], [9.2, 10.55, 4.99], [5.66, 0.18, 3.05], [10.7, 7.02, 4.55], [4.16, 3.94, 3.52], [6.84, 3.05, 4.81], [2.94, 10.52, 0.43], [10.52, 3.94, 3.76], [9.72, 4.15, 10.67], [8.79, 1.43, 2.01], [1.1, 1.29, 3.88], [7.69, 8.7, 1.56], [6.7, 0.14, 6.95], [1.28, 0.38, 7.53], [7.93, 5.15, 2.47], [5.29, 6.18, 6.49], [1.73, 3.92, 6.37], [3.42, 5.64, 9.07], [6.61, 6.39, 10.11], [4.28, 8.9, 8.12], [3.91, 1.23, 5.73], [1.32, 7.46, 7.48], [0.42, 7.62, 10.57], [6.03, 3.4, 8.18], [2.37, 9.34, 4.16], [7.1, 0.73, 10.13], [8.57, 8.96, 8.76], [9.3, 2.34, 7.1]]}}, "density": {"method": "The volume that VASP's r²SCAN+rVV10 gave after the learned potential's quench.", "known_error": "It was 4% from the measured density (root mean square) in 45 oxide glasses and dense films.", "g_per_cm3": 5.74}, "thermal_conductivity": {"method": "Calculated by the harmonic theory of Allen and Feldman, in r²SCAN+rVV10 without spin, by our plane-wave PAW DFT code. That relaxed the cell's atoms again at its volume, to 0.003 eV/Å, and found its force constants by perturbation theory, at 500 eV and Γ. They were interpolated to 4×4×4 wavevectors, with the long-ranged forces of the Born charges. A mode's diffusivity sums its couplings to the others by the heat flux, and we gave that sum's delta function a Gaussian's standard deviation of 1.1 meV, which is four spacings of the lower half of the modes. The modes have Bose–Einstein statistics, and the structure is frozen at every temperature. Anharmonicity, the long free paths of sound waves, any electrons' heat and a film's interfaces are left out.", "known_error": "It usually reads low, and it failed its check on films. For about 55 bulk oxide glasses at room temperature, it gave a median 0.8 of the measured value, and 0.65 to 1.1 for eight in ten. About a quarter of those were measured as diffusivities, which we multiplied by our own heat capacities. For 19 oxide and nitride films the median was 0.8 too, but that range was 0.5 to 1.6, and it predicted the changes between one laboratory's films no better than assuming none. In–Zn and In–Ga–Zn oxides read 0.45 to 0.75, and no oxide of Hf or Zr could be checked. Other temperatures are nearly unchecked, and the cold values can be much lower still, as Si₃N₄'s was at 100 K.", "at_300_k_w_per_m_k": 0.962, "along_x_y_and_z_at_300_k_w_per_m_k": [0.886, 1.03, 0.965], "by_temperature_w_per_m_k": {"100 K": 0.446, "150 K": 0.645, "200 K": 0.789, "250 K": 0.89, "300 K": 0.962, "400 K": 1.05, "500 K": 1.1, "600 K": 1.13}}, "dielectric_response": {"method": "Perturbation theory in r²SCAN+rVV10 by our DFT code, on a shifted 2×2×2 mesh, with the ions' part from the harmonic modes at Γ. One soft mode can dominate that part in a cell.", "known_error": "These weren't themselves checked against measurements. In 356 oxide cells both constants were a median 2% above those of a method in VASP, whose static constant erred by about 25% against measured oxides. That one was 1.6 to 1.8 times too high for five of nine films with much La or Zr, and only 0.4 to 0.6 of the four highest measured constants, those of Nb₂O₅, SrTa₂O₆, LaLuO₃ and a bismuth borate.", "electronic_dielectric_constant": 4.61, "static_dielectric_constant": 23.1, "mean_born_charges_e": {"O": -2.54, "Ta": 5.81, "Zr": 5.16}}, "notes_on_the_results": {"remarks": ["2 of the 6 melts showed Bragg peaks at first, and ended amorphous only when cooled again, faster."]}, "run_times": ["r²SCAN+rVV10 relaxation, perturbation theory with a field and Allen–Feldman sums in our DFT code (101 atoms): 638 s on 16 vCPUs (AMD EPYC)."]}